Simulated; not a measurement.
{"formula": "La4RuAg", "space_group": "C2/c", "property": "relaxed structure and formation energy", "method": {"name": "r²SCAN", "program": "dft", "known_error": "On alloys and other crystals with few anions or none in our tests, it missed measured formation enthalpies by 0.05 eV per atom and volumes by 1.5% on average. Its competing phases and elements may have used any of our builds. Put on one zero, their energies agreed within 0.13 meV per atom in nine of ten, but about one magnetic run in fifty ended in another state."}, "notes": ["DFT took every step of the relaxation. No distortion of lower symmetry was looked for, except any that an order of spins or orbitals brings, so the crystal may be unstable against one.", "The hull is built from a list of measured and predicted phases of these elements, in the same method. Most of those were relaxed by a learned potential and then loosely by DFT, which in a few left the potential's cell as it was.", "In our tests the cohesive energies of 22 transition metals missed by 0.4 eV per atom on average, and a compound carries its elements' errors in proportion.", "The states at the Fermi level are averaged over about 0.1 eV.", "A label such as La1 counts that element's sites, in the structure's order.", "The formation energy is relative to double hcp La, hcp Ru and fcc Ag."], "caution": "Some of these results are doubtful; see the notes after them.", "structure": {"cell": {"a": 9.378, "b": 14.822, "c": 7.052, "beta": 126.3}, "sites": [["La", "8f", 0.1599, 0.2169, 0.163], ["La", "8f", 0.2337, 0.0359, 0.7418], ["Ru", "4e", 0, 0.0982, 0.25], ["Ag", "4e", 0, 0.6215, 0.25]], "relaxed_in": "r²SCAN", "before_relaxation": {"source": "a calculated one from the Alexandria database", "space_group": "C2/c", "cell": {"a": 9.301, "b": 15.075, "c": 6.991, "beta": 125.44}, "sites": [["La", "8f", 0.1546, 0.2104, 0.152], ["La", "8f", 0.236, 0.0437, 0.7302], ["Ru", "4e", 0, 0.0852, 0.25], ["Ag", "4e", 0, 0.6194, 0.25]]}}, "values": {"formation_energy_eV_per_atom": -0.197, "energy_above_hull_meV_per_atom": 80, "cohesive_energy_eV_per_atom": 4.35, "band_gap_eV": 0.0, "states_at_fermi_level_per_eV_per_atom": 1.04, "unenhanced_sommerfeld_coefficient_mJ_per_K2_per_mol_of_atoms": 2.46, "density_g_per_cm3": 6.43, "volume_Å3_per_atom": 32.91, "magnetic_order": "none", "dimensions_of_bonding": 3, "is_polar": false, "nearest_neighbours_Å": {"La–Ru": 2.61, "La–Ag": 3.18}, "neighbours": {"La1": "1 Ru at 2.61 Å, 2 Ag at 3.20 and 3.36 Å and 8 La at 3.70 to 4.11 Å", "La2": "2 Ru at 2.95 and 2.98 Å, 2 Ag at 3.18 and 3.39 Å and 5 La at 3.68 to 3.79 Å", "Ru": "6 La (2 at 2.61, 2 at 2.95 and 2 at 2.98 Å, the nearest two 95° apart)", "Ag": "8 La at 3.18 to 3.39 Å"}, "lowest_mixture_of_other_formulas": [{"formula": "La4Ru", "space_group": "I4_1/amd", "share_of_atoms": 0.417, "formation_energy_eV_per_atom": -0.244, "structure_is_from": "Alexandria"}, {"formula": "La3RuAg", "space_group": "Pnma", "share_of_atoms": 0.417, "formation_energy_eV_per_atom": -0.314, "structure_is_from": "Alexandria"}, {"formula": "LaAg", "space_group": "Pnma", "share_of_atoms": 0.167, "formation_energy_eV_per_atom": -0.268, "structure_is_by_analogy": true}], "energy_above_that_mixture_meV_per_atom": 80}, "notes_on_the_results": {"notes": ["Another structure of this formula, one from Alexandria in space group F-43m, lies 61 meV per atom below the crystal. That structure has a formation energy of −0.258 eV per atom and 29.2 Å³ per atom, and is listed with 24 atoms in its primitive cell. On its own mesh of k-points, that structure's gap is zero in r²SCAN.", "No lower state came from starting with parallel or opposed spins."]}, "run_times": {"relaxation_and_ground_state": ["The learned potential PET-MAD, first guess at the structure, which DFT may not use (12 atoms): 10 s on 4 vCPUs (AMD EPYC).", "r²SCAN single point, 4 runs (12 atoms): from 43 s (90 k-points, light settings) to 2.7 min (36 k-points, spin-polarised) on 4 vCPUs (Intel Xeon), summing to 6.4 min.", "r²SCAN single point, 32 runs (12 atoms): from 21 s to 1.8 min (both of those: 90 k-points, spin-polarised, light settings) on 16 vCPUs, summing to 23 min.", "r²SCAN relaxation, 3 runs (12 atoms): from 26 s (96 k-points, 5 steps) to 6.8 min (120 k-points, spin-polarised, 12 steps) on 16 vCPUs (Intel Xeon), summing to 8.6 min.", "r²SCAN single point with band energies (12 atoms, 120 k-points, bands at 180 k-points): 37 s on 16 vCPUs (Intel Xeon).", "Together these used 9.1 vCPU-hours."]}}